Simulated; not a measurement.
{"formula": "Na2MnNpS4", "space_group": "P2/m", "property": "band gap", "method": {"name": "HSE06, without phonons or spin–orbit coupling", "program": "dft", "known_error": "We have no test on such magnets, and in our tests on four magnetic dioxides of actinides HSE06 missed the measured gap by 0.3 eV on average."}, "notes": ["Whether the gap is direct is judged in the zone of the magnetic cell, which is twice as large as the crystal's primitive cell and folds its bands.", "Spin–orbit coupling, which is left out, splits a partly filled f shell, and may change this gap markedly.", "The remaining notes are on the crystal's structure and ground state.", "A partly filled 5f shell has several states in r²SCAN, and a calculation can end in one that is up to 0.1 eV per atom above the lowest, with another gap and another ranking of the magnetic orders.", "The ground state's moments on neptunium are the spins alone, without the orbital moments that spin–orbit coupling brings. The real moments on neptunium, and their order, may be quite different, or they may vanish.", "r²SCAN puts the filled 5f levels of neptunium too high and the empty ones too low, so the real gap may be much wider than r²SCAN's.", "r²SCAN can choose the wrong magnetic order, or give one to a crystal that really has none."], "caution": "The crystal's structure or ground state is in some doubt; see the notes after the results.", "structure": {"cell": {"a": 6.583, "b": 3.937, "c": 6.974, "beta": 108.48}, "sites": [["Na", "1a", 0, 0, 0], ["Na", "1e", 0.5, 0.5, 0], ["Mn", "1f", 0, 0.5, 0.5], ["Np", "1g", 0.5, 0, 0.5], ["S", "2m", 0.2351, 0, 0.7177], ["S", "2n", 0.2515, 0.5, 0.2722]], "relaxed_in": "r²SCAN", "starting_structure": "a calculated one from the Alexandria database"}, "values": {"band_gap_eV": 2.02, "gap_type": "indirect", "least_direct_gap_eV": 2.13, "band_gap_with_spin_orbit_eV": null}, "ground_state": {"method": "r²SCAN", "program": "dft", "energy_above_hull_meV_per_atom": 30, "band_gap_eV": 0.9, "band_gap_with_spin_orbit_eV": 0.86, "magnetic_order": "antiferromagnetic"}, "notes_on_the_results": {"notes": ["HSE06 with spin–orbit coupling isn't set up here for magnets. The change that the coupling makes in r²SCAN would leave a gap of 1.98 eV, but what it does to this partly filled shell there needn't hold in HSE06.", "The remaining notes are on the crystal's structure and ground state.", "In its magnetic order, a distortion shifts atoms by up to 0.02 Å, which is averaged out in the structure that is given."]}, "run_times": {"this_property": ["HSE06 single point with band energies, 2 runs (16 atoms, 24 k-points, bands at 8 k-points, spin-polarised): 8.8 to 13 min each on 16 vCPUs (Intel Xeon).", "PBEsol+U single point, 3 runs (16 atoms, 8 k-points, spin-polarised): 25 s to 2.6 min each on 4 vCPUs (Intel Xeon), summing to 4.1 min.", "PBEsol+U search for the lowest filling of the orbitals (16 atoms, 8 k-points, spin-polarised, light settings): 3.6 min on 4 vCPUs (Intel Xeon).", "Together these used 6.2 vCPU-hours."]}}